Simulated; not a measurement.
{"formula": "In2CrF6", "space_group": "P-1", "property": "electric field gradients and quadrupole couplings", "method": {"name": "r²SCAN+U (U = 1 eV on Cr)", "program": "dft", "known_error": "In our tests on 74 crystals, none a known magnet or with a U, 83 quadrupole couplings lay typically 10% from the measured ones, but small ones can be far off, and in four salts with nearly degenerate d orbitals Fe's Mössbauer splittings were mostly 1.6 to 3 times too large."}, "notes": ["The gradients are for atoms at rest. Vzz is the tensor's principal value of largest size. A coupling is the size of eQVzz/h, for the isotope's tabulated quadrupole moment Q (Stone, IAEA, INDC(NDS)-0833, 2021). A site's number counts its element's sites in the structure's order.", "Spin–orbit coupling is left out, which can move the gradients at and beside In. In our tests it moved some heavy elements' by next to nothing, and Bi's in Bi₂Se₃ by over half.", "The gradients are those of the magnetic state, whose order, uneven filling of the orbitals or slight distortion can give a site a gradient or an asymmetry that the structure's symmetry forbids. Where it makes a site's atoms differ, the largest is given. An NQR line leaves out the hyperfine field of that order, which would split it.", "The remaining notes are on the crystal's structure and ground state.", "In our tests on five chlorides and bromides, the gap in r²SCAN with a U was up to 1.5 eV too narrow. We have tested no fluoride, whose gap may be several eV too narrow.", "r²SCAN+U can choose the wrong magnetic order, or give one to a crystal that really has none."], "caution": "Some of these results are doubtful; see the notes after them.", "structure": {"cell": {"a": 5.016, "b": 5.027, "c": 5.645, "alpha": 74.39, "beta": 66.84, "gamma": 85.98}, "sites": [["In", "2i", 0.3915, 0.4189, 0.3446], ["Cr", "1a", 0, 0, 0], ["F", "2i", 0.042, 0.7626, 0.338], ["F", "2i", 0.2482, 0.3769, 0.0551], ["F", "2i", 0.3924, 0.9431, 0.7628]], "relaxed_in": "r²SCAN+U (U = 1 eV on Cr)", "starting_structure": "a calculated one from the Alexandria database"}, "values": {"sites": {"In": {"Vzz_1e21_V_per_m2": -22.9, "asymmetry": 0.31, "Vzz_axis": "towards a neighbouring F", "isotope": "115In", "quadrupole_coupling_size_MHz": 428, "highest_NQR_line_MHz": 70.8}, "Cr": {"Vzz_1e21_V_per_m2": -3.69, "asymmetry": 0.57, "isotope": "53Cr", "quadrupole_coupling_size_MHz": 13.4, "highest_NQR_line_MHz": 7.04}, "F1": {"Vzz_1e21_V_per_m2": -6.62, "asymmetry": 0.27}, "F2": {"Vzz_1e21_V_per_m2": -7.54, "asymmetry": 0.84}, "F3": {"Vzz_1e21_V_per_m2": 8.35, "asymmetry": 0.5}}}, "ground_state": {"method": "r²SCAN+U", "program": "dft", "energy_above_hull_meV_per_atom": 32, "magnetic_order": "antiferromagnetic"}, "notes_on_the_results": {"notes": ["By Löwdin's projections, In's p orbital along the axis of Vzz holds 0.53 electrons, and the two across it 0.28 each on average. These counts move charge from anions to cations, so they compare only between sites with like neighbours, and to about 0.03 electron. In our tests such counts followed large changes of a gradient, but not always those of about 10%.", "Where the asymmetry is near 1, Vzz's sign and axis say little.", "The remaining notes are on the crystal's structure and ground state.", "The electrons with a U may settle in several states, and this is the lowest that a search found in this cell."]}, "run_times": {"this_property": ["r²SCAN+U single point with electric field gradients (18 atoms, 168 k-points, spin-polarised): 35 s on 16 vCPUs (AMD EPYC).", "r²SCAN+U single point (18 atoms, 168 k-points, spin-polarised): 59 s on 16 vCPUs (AMD EPYC).", "Together these used 25 vCPU-minutes."]}}